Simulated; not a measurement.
{"formula": "Y4RhIr", "space_group": "C2/c", "property": "relaxed structure and formation energy", "method": {"name": "r²SCAN", "program": "dft", "known_error": "On alloys and other crystals with few anions or none in our tests, it missed measured formation enthalpies by 0.05 eV per atom and volumes by 1.5% on average. Its competing phases and elements may have used any of our builds. Put on one zero, their energies agreed within 0.13 meV per atom in nine of ten, but about one magnetic run in fifty ended in another state."}, "notes": ["A learned potential took the relaxation's first steps, and DFT finished it. No distortion of lower symmetry was looked for, except any that an order of spins or orbitals brings, so the crystal may be unstable against one.", "The values with spin–orbit coupling rest on a further run, with no atom moved and the spins started along c. All the others leave it out.", "The hull is built from a list of measured and predicted phases of these elements, in the same method. Most of those were relaxed by a learned potential and then loosely by DFT, which in a few left the potential's cell as it was.", "In our tests the cohesive energies of 22 transition metals missed by 0.4 eV per atom on average, and a compound carries its elements' errors in proportion.", "The states at the Fermi level are averaged over about 0.1 eV.", "A label such as Y1 counts that element's sites, in the structure's order.", "The formation energy is relative to hcp Y (ferromagnetic in r²SCAN, unlike the real metal; the moments lower that metal by about 40 meV per Y atom), fcc Rh and fcc Ir.", "Our list of phases has no other structure of this formula, so none was compared."], "caution": "Some of these results are doubtful; see the notes after them.", "values": {"formation_energy_eV_per_atom": -0.678, "energy_above_hull_meV_per_atom": 45, "cohesive_energy_eV_per_atom": 5.52, "band_gap_eV": 0.0, "states_at_fermi_level_per_eV_per_atom": 0.89, "unenhanced_sommerfeld_coefficient_mJ_per_K2_per_mol_of_atoms": 2.1, "density_g_per_cm3": 7.14, "volume_Å3_per_atom": 25.23, "magnetic_order": "ferromagnetic", "kind_of_order_is_decided_in_this_method": false, "net_moment_μB_per_formula_unit": 0.49, "formation_energy_with_spin_orbit_eV_per_atom": -0.673, "band_gap_with_spin_orbit_eV": 0.0, "dimensions_of_bonding": 3, "is_polar": false, "nearest_neighbours_Å": {"Y–Rh": 2.8, "Y–Ir": 2.81}, "neighbours": {"Y1": "2 Ir at 2.90 and 3.03 Å, 2 Rh at 2.99 and 3.06 Å and 8 Y at 3.43 to 3.79 Å", "Y2": "2 Rh at 2.80 and 2.89 Å, 2 Ir at 2.81 and 3.11 Å and 9 Y at 3.40 to 3.78 Å", "Rh": "8 Y at 2.80 to 3.06 Å and 2 Rh at 3.15 Å", "Ir": "8 Y at 2.81 to 3.11 Å"}, "lowest_mixture_of_other_formulas": [{"formula": "Y7Ir3", "space_group": "Pnma", "share_of_atoms": 0.556, "formation_energy_eV_per_atom": -0.713, "structure_is_by_analogy": true}, {"formula": "Y5Rh3", "space_group": "P4/ncc", "share_of_atoms": 0.444, "formation_energy_eV_per_atom": -0.737, "structure_is_by_analogy": true}], "energy_above_that_mixture_meV_per_atom": 45}, "structure": {"cell": {"a": 8.955, "b": 13.175, "c": 6.3, "beta": 125.45}, "sites": [["Y", "8f", 0.1354, 0.181, 0.1052], ["Y", "8f", 0.1955, 0.4378, 0.2644], ["Rh", "4e", 0, 0.9986, 0.25], ["Ir", "4e", 0, 0.6355, 0.25]], "relaxed_in": "r²SCAN", "before_relaxation": {"source": "a calculated one from the Alexandria database", "space_group": "C2/c", "cell": {"a": 8.984, "b": 13.177, "c": 6.289, "beta": 124.79}, "sites": [["Y", "8f", 0.1348, 0.1809, 0.105], ["Y", "8f", 0.1942, 0.4381, 0.2635], ["Rh", "4e", 0, 0.9988, 0.25], ["Ir", "4e", 0, 0.6368, 0.25]]}}, "notes_on_the_results": {"notes": ["The magnetic order is undecided, since the lowest states are too close to rank with confidence. DFT often gives a metal weak moments that the real one lacks, so this one's may not be real.", "Its states at the Fermi level have no value with spin–orbit coupling, since the ground state and the further runs with it and without it don't all have the same net moment, which may or may not be the coupling's doing."]}, "run_times": {"relaxation_and_ground_state": ["The learned potential PET-MAD, first guess at the structure, which DFT may not use (12 atoms): 10 s on 4 vCPUs (Intel Xeon).", "r²SCAN single point, 2 runs (12 atoms): 33 s (120 k-points, light settings) and 56 s (36 k-points, spin-polarised) on 4 vCPUs (Intel Xeon).", "r²SCAN single point, 12 runs (12 atoms): from 13 s to 77 s (both of those: 120 k-points, spin-polarised, light settings) on 16 vCPUs, summing to 6.9 min.", "r²SCAN relaxation, 2 runs (12 atoms): 24 s (120 k-points, spin-polarised, 5 steps) and 56 s (320 k-points, 4 steps) on 16 vCPUs.", "r²SCAN single point with band energies (12 atoms, 320 k-points, bands at 233 k-points, spin-polarised): 79 s on 16 vCPUs (Intel Xeon).", "r²SCAN single point with density of states (12 atoms, 60 k-points, 480-point k-mesh for the density of states, spin-polarised): 47 s on 16 vCPUs (Intel Xeon).", "r²SCAN+SOC single point with density of states (12 atoms, 60 k-points, 480-point k-mesh for the density of states): 2.7 min on 16 vCPUs (Intel Xeon).", "Together these used 3.6 vCPU-hours."]}}